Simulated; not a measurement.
{"formula": "SrRhPdSb2", "space_group": "P4/nmm", "property": "optical response and colour of a metal", "method": {"name": "r²SCAN", "program": "dft", "known_error": "In our tests on 21 metals, its reflectance near 633 nm missed the measured one by 4 percentage points in the median, but by 19 to 28 in copper, TiN and AuAl₂, and in an earlier test by 38 in VN."}, "notes": ["The spectrum is that of independent particles, without local fields or spin–orbit coupling. The free electrons' damping isn't calculated, but taken as 0.1 eV. The transitions between bands are smeared by 0.1 eV, and their lifetimes, which would smooth peaks and dips, are left out.", "A reflectance is a flat surface's at normal incidence, and the colour is that of its mirror reflection in daylight. They and ε are means over polarisations. The film is free-standing and has that mean ε, and the sunlight is AM1.5G. The sphere is far smaller than the wavelength, and a value for a range is a mean over photon energy.", "The lowest plasmon is taken as the first energy at which ε₁ rises through zero with an ε₂ under 2, or under 5 if that zero is sharp. The strongest peak of energy loss can lie far higher. Over 8 eV ε₁ often grazes zero, so the plasmon can be many eV wide, and another zero could have counted. Its energy hasn't been tested against measurement."], "values": {"unscreened_plasma_energy_of_free_electrons_eV": 4.58, "least_unscreened_plasma_energy_over_polarisations_eV": 3.42, "polarisation_of_plasmon_and_onset": "across c", "lowest_plasmon_eV": 14.15, "interband_onset_eV": null, "reflectance_percent": {"450 nm": 29, "550 nm": 43, "633 nm": 58, "650 nm": 61}, "permittivity_at_633_nm": {"ε1": -5.8, "ε2": 6.4}, "interband_ε2": {"0.5 eV": 62, "0.75 eV": 36, "1 eV": 29, "1.25 eV": 19, "1.5 eV": 13, "2 eV": 5.8, "3 eV": 6.4, "5 eV": 7.2}, "plasmonic_quality_−ε1/ε2_at_633_nm": 0.9, "colour_CIELAB": {"L*": 73, "a*": 5, "b*": 19, "C*": 19}, "sunlight_absorbed_by_an_opaque_piece_percent": 41, "daylight_through_a_10_nm_film_percent": 55, "width_of_hyperbolic_range_eV": 0.0, "absorption_of_a_small_sphere_in_water_um2_per_um3": {"400 to 700 nm": 31, "700 to 1350 nm": 7.0}, "mean_interband_ε2_from_800_to_2500_nm": 29}, "structure": {"origin_choice": 2, "cell": {"a": 4.678, "c": 10.382}, "sites": [["Sr", "2c", 0.25, 0.25, 0.2467], ["Rh", "2c", 0.25, 0.25, 0.6165], ["Pd", "2a", 0.75, 0.25, 0], ["Sb", "2b", 0.75, 0.25, 0.5], ["Sb", "2c", 0.25, 0.25, 0.8685]], "relaxed_in": "r²SCAN", "starting_structure": "a calculated one from the Open Quantum Materials Database"}, "ground_state": {"method": "r²SCAN", "program": "dft", "energy_above_hull_meV_per_atom": 0, "magnetic_order": "none"}, "notes_on_the_results": {"notes": ["The free electrons' plasma energy is 4.58 eV (5.1 across c and 3.4 along c). The plasmon is given for light polarised across c, where the crystal conducts best. That polarisation's ε₁ first rises through zero at 2.35 eV, but with an ε₂ of 5.9 that is too damped to count as a plasmon. The lowest zero that is sharp, or has little loss, is the plasmon at 14.15 eV.", "Up to 8 eV, the mean ε₂ of the transitions between bands has a local peak of 8.0 at 5.3 eV. For light polarised across c, the ε₂ of the transitions between bands is already over 1 at 0.3 eV, the lowest energy that is looked at, so no onset is given. A clear window, in which it stays under 1 just above the plasmon, is looked for only where the plasmon lies under 5 eV.", "At 633 nm, by axis, ε is −3.6 + 6.2i across c and −10 + 6.8i along c. Depending on the polarisation, it reflects 51% across c and 73% along c, a contrast of 22 points.", "Between 0.5 and 5 eV, a small sphere of it in water absorbs with its most prominent peak at 2.48 eV, where its cross-section for each volume is 41 μm² per μm³ and ε is −3.5 + 4.0i for the polarisation that absorbs most. The sphere's plasmon needs ε₁ near −3.5 and a small ε₂.", "From 5.78 eV to 7.55 eV, ε₁ is negative for one polarisation and positive for another, and that is the widest of several such stretches. But to count as hyperbolic it has to be larger in size than ε₂ in both, and no such range is 0.05 eV wide. Within that stretch it comes nearest at 6.36 eV, where ε is −1.4 + 5.8i across c and 1.8 + 4.4i along c."]}, "run_times": {"this_property": ["r²SCAN single point with independent-particle optics (10 atoms, 294 k-points, 147-point k-mesh for the optics, 172 bands, k·p interpolation between the k-points): 1.7 min on 4 vCPUs (AMD EPYC)."]}}